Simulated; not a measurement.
{"formula": "ZnScInS3", "space_group": "Cmcm", "property": "electronic permittivity and Born charges", "method": {"name": "HSE06 perturbation theory, with the ions held, on the structure from r²SCAN", "program": "dft", "known_error": "In our tests of HSE06 on 19 crystals without moments, the electronic permittivity was typically 2% from the measured one, and at worst 35% too low."}, "notes": ["The indices and the reflectance, at normal incidence, hold well below the gap and above the vibrations, and the polarisability is by Clausius and Mossotti's relation. A single permittivity is a mean over directions, and the single index and the reflectance follow from the mean electronic permittivity. The principal indices are listed lowest first, and the birefringence is their spread.", "Tensors have x along a and y in the plane of a and b, and a Born tensor is that of the atom at its site's listed position, with a row for each direction of the field. An element's sites are numbered in the structure's order.", "The remaining notes are on the crystal's structure and ground state.", "The gap in r²SCAN is typically 20 to 30% too narrow, by our tests."], "caution": "Some of these results are doubtful; see the notes after them.", "structure": {"cell": {"a": 3.784, "b": 14.075, "c": 10.049}, "sites": [["Zn", "4c", 0, 0.4581, 0.25], ["Sc", "4a", 0, 0, 0], ["In", "4c", 0, 0.7406, 0.25], ["S", "4c", 0, 0.0595, 0.25], ["S", "8f", 0, 0.3784, 0.0521]], "relaxed_in": "r²SCAN", "starting_structure": "a calculated one from the Open Quantum Materials Database"}, "values": {"electronic_permittivity": 7.03, "refractive_index": 2.65, "principal_refractive_indices": [2.634, 2.646, 2.674], "birefringence": 0.04, "reflectance_below_the_gap": 0.205, "electronic_polarisability_Å3_per_formula_unit": 21.3, "electronic_permittivity_tensor": [[7.15, 0, 0], [0, 7.0, 0], [0, 0, 6.94]], "born_charges_e": [{"site": "Zn", "mean": 1.76, "tensor": [[1.92, 0, 0], [0, 1.51, 0], [0, 0, 1.85]]}, {"site": "Sc", "mean": 3.76, "tensor": [[4.49, 0, 0], [0, 2.56, 0.28], [0, -0.5, 4.23]]}, {"site": "In", "mean": 2.41, "tensor": [[2.14, 0, 0], [0, 3.02, 0], [0, 0, 2.06]]}, {"site": "S1", "mean": -2.64, "tensor": [[-2.53, 0, 0], [0, -2.18, 0], [0, 0, -3.21]]}, {"site": "S2", "mean": -2.64, "tensor": [[-3.01, 0, 0], [0, -2.46, 0.21], [0, 0.59, -2.47]]}]}, "ground_state": {"method": "r²SCAN", "program": "dft", "energy_above_hull_meV_per_atom": 94, "magnetic_order": "none"}, "notes_on_the_results": {"notes": ["Those differ slightly, which adds to the error of any difference between the runs, and can by itself fail a check.", "The field's k-mesh was a little too coarse. So HSE06's response is corrected by two thirds of the change that r²SCAN shows from that mesh to a converged one, since HSE06's electronic permittivity changed by about that share in our tests. Uncorrected, the mean electronic permittivity is 6.84.", "The structure's stability wasn't tested in HSE06. In r²SCAN a vibration at Γ is imaginary, at 30i cm⁻¹."]}, "run_times": {"this_property": ["HSE06 single point (12 atoms, 20 k-points): 15 s on 16 vCPUs (Intel Xeon).", "HSE06 DFPT permittivity and Born charges with their ground state (12 atoms, 20 k-points): 16 min on 16 vCPUs (Intel Xeon).", "r²SCAN DFPT permittivity and Born charges with their ground state (12 atoms, 20 k-points): 2.4 min on 4 vCPUs (Intel Xeon).", "r²SCAN DFPT permittivity and Born charges with their ground state (12 atoms, 81 k-points, further k-points of its own for the field's response): 52 s on 16 vCPUs (Intel Xeon).", "Together these used 4.6 vCPU-hours."]}}